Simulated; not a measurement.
{"property": "charge levels of a point defect", "host": "bixbyite Sc₂O₃", "formula": "Sc2O3", "space_group": "Ia-3", "defect": "an interstitial H", "symbol": "H_i", "method": "The defects' values and the gaps are calculated by DFT, and not measured. The main ones are the hybrid HSE06's, with PBE0's and r²SCAN's beside them where those were obtained. The program is the DFT code, a plane-wave PAW code, at 420 eV, with one mean-value k-point in each supercell. In every functional the cell is held at r²SCAN's lattice, and the host's sites and the distances between them are r²SCAN's. At each charge r²SCAN relaxed many starts in the small cell (sites, bonds made or broken, spins and random moves), and the best of those in the main cell. HSE06 then relaxed the best few at the charges that might be stable, with further starts where a carrier might settle on one atom. PBE0, whose gap is wider, relaxed HSE06's lowest states again. Charged cells have Kumagai and Oba's correction (Phys. Rev. B 89, 195205), by our own code, with the static permittivity. Band edges are the perfect crystal's in the same functional, a hybrid's from a coarse mesh plus r²SCAN's change to a fine one, and they aren't shifted to the measured gap. As a check of the size, r²SCAN's lowest structures were relaxed again in the large cell. There is no spin–orbit coupling, dispersion term or vibrational energy. Each run's spin is collinear and fixed. Open shells with no net spin were tried only on dangling bonds in a covalent crystal, or where some moments had turned over by themselves. Holes on separate anions were mostly tried only with parallel spins, so their net spin is undecided.", "known_error": "Against 60 measured levels of pairs, most of them in Si and none a deep one in an oxide, this method's HSE06 missed by 0.09 eV on average and by at most 0.42, so close levels or spins may be in the wrong order, and 14 of the 60 came out metastable or at or beyond a band's edge. Against 18 measured binding energies HSE06 missed by 0.21 eV on average and by at most 0.74, nearly always binding too strongly. Other functionals' values weren't checked against measurements. Levels in wide-gap oxides and nitrides are probably less sure, since they move with the share of exact exchange. The large cell moved about 95% of r²SCAN's levels and bindings by 0.09 eV or less, though it tends to move a layered host's further. Searching 61 defects again, with three times the random moves, found a lower state in HSE06 for 5 of them, by 0.2 to 0.5 eV, and at 7 of 183 stable charges.", "definitions": "Each charge has the lowest sites, shape and spin that were found for it, so a level may join states on unlike sites. Levels are thermodynamic. Stable charges, structures and unlabelled values are HSE06's. A level at or just beyond an edge is of a localised state, and may lie inside the real gap, above all where HSE06's is too narrow. Another functional's values are for the same charges, from its own valence band, and may lie outside its own gap. They're left out where no such state was obtained in it, or its lowest isn't counted. A state isn't counted if a carrier has over 30% of its weight spread on the far half of the atoms, so shallow, hydrogen-like levels are missing, and such a donor or acceptor shows as charged across the gap. Nor is one in which the host breaks down at an extreme charge, by joining its anions with more holes than the parts bring or by further atoms leaving their sites, though most that have a milder charge's shape do count, as do most pairs with v_O at +2. Such states weren't searched in full. A state's energy is its cell's less the perfect cell's, with its electrons exchanged at the valence band's top and no reservoir for its atoms. Its nearest atoms are in Å from its middle. An atom's moment is the spin in its share of the cell, which can be a neighbour's dangling bond's. A small v is a vacancy.", "band_gap_eV": {"HSE06": 5.7, "PBE0": 6.45, "r2SCAN": 4.44}, "stable_charges_in_HSE06": [1, -1], "charge_transition_levels": [{"transition": "(+1/-1)", "above_valence_band_eV": {"HSE06": 3.79, "PBE0": 4.17, "r2SCAN": 2.97, "r2SCAN_in_the_large_cell": 2.96}, "below_conduction_band_in_HSE06_eV": 1.9}], "levels_of_metastable_charges_between": [{"transition": "(+1/0)", "above_valence_band_eV": {"HSE06": 5.4, "r2SCAN": 4.41}, "below_conduction_band_in_HSE06_eV": 0.3}, {"transition": "(0/-1)", "above_valence_band_eV": {"HSE06": 2.19, "r2SCAN": 1.52}, "below_conduction_band_in_HSE06_eV": 3.51}], "states": [{"method": "HSE06", "charge": 1, "stable_for_fermi_levels_eV": [0.0, 3.79], "net_spin_μB": 0, "structure": "One H lies between the sites, with 1 O at 0.99 Å.", "energy_eV": {"HSE06": -18.66}, "of_which_Kumagai_Oba_correction_eV": 0.11, "nearest_atoms": ["H 0.00 0.00 0.00", "O 0.63 -0.69 -0.34", "O -1.08 1.22 -0.43", "Sc -0.23 0.27 -2.12", "Sc -0.21 -2.33 0.94", "Sc 2.35 -0.11 0.94", "O 1.19 1.38 1.80", "O -1.56 -0.96 1.79", "O 1.11 -1.30 2.25", "Sc -0.19 2.70 0.87", "Sc -2.67 0.56 0.87"], "next_state_found": {"method": "HSE06", "higher_by_eV": {"HSE06": 0.55}, "net_spin_μB": 0, "structure": "One H lies between the sites, with 1 O at 0.99 Å."}}, {"method": "HSE06", "charge": 0, "stable_for_fermi_levels_eV": null, "net_spin_μB": 1, "structure": "One H lies between the sites, with 6 O at 2.26 to 2.33 Å and 4 Sc at 2.27 to 2.33 Å. Its largest moments, in μB, are 0.61 on H.", "energy_eV": {"HSE06": -13.264}, "of_which_Kumagai_Oba_correction_eV": 0}, {"method": "HSE06", "charge": -1, "stable_for_fermi_levels_eV": [3.79, 5.7], "net_spin_μB": 0, "structure": "One H lies between the sites, with 4 Sc at 2.09 to 2.29 Å and 6 O at 2.33 to 2.44 Å.", "energy_eV": {"HSE06": -11.075}, "of_which_Kumagai_Oba_correction_eV": 0.078, "nearest_atoms": ["H 0.00 0.00 0.00", "Sc 1.33 -1.30 0.96", "Sc -1.30 0.96 1.33", "Sc 0.96 1.33 -1.30", "Sc -1.32 -1.32 -1.32", "O -0.10 -0.54 2.26", "O 2.26 -0.10 -0.55", "O -0.54 2.26 -0.10", "O -0.12 -2.44 0.00", "O -2.44 0.00 -0.12", "O 0.00 -0.11 -2.44"]}, {"method": "HSE06", "charge": -2, "stable_for_fermi_levels_eV": null, "net_spin_μB": 1, "structure": "One H lies between the sites, with 4 Sc at 2.13 to 2.17 Å and 6 O at 2.34 to 2.41 Å. No atom near it has a moment of 0.1 μB.", "energy_eV": {"HSE06": -5.103}, "of_which_Kumagai_Oba_correction_eV": 0.289}, {"method": "HSE06", "charge": -3, "stable_for_fermi_levels_eV": null, "net_spin_μB": 0, "structure": "One H lies between the sites, with 4 Sc at 2.10 to 2.14 Å and 6 O at 2.36 to 2.39 Å.", "energy_eV": {"HSE06": 0.748}, "of_which_Kumagai_Oba_correction_eV": 0.691}, {"method": "HSE06", "charge": -5, "stable_for_fermi_levels_eV": null, "net_spin_μB": 0, "structure": "One H lies between the sites, with 4 Sc at 2.03 to 2.10 Å and 3 O at 2.38 to 2.39 Å. Of the host's other atoms, these have drawn together: Sc–Sc from 3.75 to 3.15 Å, Sc–Sc from 3.75 to 3.15 Å and Sc–Sc from 3.75 to 3.15 Å.", "energy_eV": {"HSE06": 13.113}, "of_which_Kumagai_Oba_correction_eV": 2.19}], "search": {"charges_tried": [-5, -4, -3, -2, -1, 0, 1], "r2SCAN_relaxations_in_the_small_cell": 401, "r2SCAN_relaxations_in_the_main_cell": 27, "HSE06_relaxations": 8}, "host_crystal": {"lattice": "relaxed in r²SCAN", "primitive_cell_Å": ["4.9176 4.9176 4.9176", "4.9176 -4.9176 -4.9176", "-4.9176 4.9176 -4.9176"], "atoms_Å": ["Sc 0.0000 0.0000 0.0000", "Sc 0.0000 4.9176 0.0000", "Sc 0.0000 0.0000 -4.9176", "Sc 4.9176 0.0000 0.0000", "Sc -2.1054 4.9176 -2.4588", "Sc 7.0231 0.0000 -2.4588", "Sc 2.1054 0.0000 -2.4588", "Sc 2.8122 4.9176 -2.4588", "Sc 2.4588 2.8122 0.0000", "Sc 2.4588 2.1054 -4.9176", "Sc 7.3764 2.1054 0.0000", "Sc -2.4588 2.8122 -4.9176", "Sc 0.0000 2.4588 -7.0231", "Sc 4.9176 2.4588 2.1054", "Sc 4.9176 2.4588 -2.8122", "Sc 0.0000 2.4588 -2.1054", "O 0.9392 1.3915 -3.6275", "O 3.9784 3.5261 -1.2901", "O -0.9392 3.5261 -3.6275", "O 5.8568 1.3915 -1.2901", "O 0.9392 8.4438 -1.2901", "O 3.9784 -3.5261 -3.6275", "O -0.9392 6.3091 -1.2901", "O 5.8568 -1.3915 -3.6275", "O 1.2901 5.8568 -3.5261", "O 3.6275 -0.9392 -1.3915", "O 1.2901 3.9784 -1.3915", "O 3.6275 0.9392 -3.5261", "O 3.6275 5.8568 3.5261", "O 1.2901 -0.9392 -8.4438", "O 3.6275 3.9784 1.3915", "O 1.2901 0.9392 -6.3091", "O 1.3915 6.2077 0.9392", "O 3.5261 -1.2901 -5.8568", "O 3.5261 6.2077 -0.9392", "O 1.3915 -1.2901 -3.9784", "O 3.5261 3.6275 -3.9784", "O 1.3915 1.2901 -0.9392", "O 1.3915 3.6275 -5.8568", "O 3.5261 1.2901 0.9392"], "static_permittivity_in_r2SCAN_xx_yy_zz": [15.6, 15.6, 15.6], "supercells": {"small": {"atoms": 80, "nearest_image_Å": 9.8}, "main": {"atoms": 160, "nearest_image_Å": 13.9, "matrix": [[1, 2, 1], [-2, -1, -1], [-1, 0, 1]], "k_point": [-0.02, -0.23, 0.5]}, "large": {"atoms": 320, "nearest_image_Å": 17}}}, "notes_on_the_results": {"notes_with_values_in_HSE06_unless_they_name_another_method": ["In HSE06 the host traps a hole by itself, 0.19 eV from the band's edge, so a further one that a defect holds no more than 0.05 eV deeper isn't counted."]}, "run_times": ["search of many r²SCAN relaxations, four at a time, in the small cell, 7 runs (81 atoms): 457 to 2,508 s each on 16 vCPUs (AMD EPYC).", "r²SCAN relaxation, in the main cell, 28 runs: 52 to 595 s each on 8 vCPUs (AMD EPYC).", "HSE06 band edges, in the primitive cell (40 atoms): 11 s on 32 vCPUs (AMD EPYC).", "r²SCAN band edges, in the primitive cell, 2 runs (40 atoms): 11 to 17 s each on 32 vCPUs (AMD EPYC).", "HSE06 relaxation, in the main cell, 9 runs: 6 to 15 s each on one H100.", "r²SCAN relaxation, in the large cell, 5 runs: 5 to 14 s each on one H100.", "PBE0 relaxation, in the main cell, 5 runs: 6 to 9 s each on one H100.", "PBE0 band edges, in the primitive cell (40 atoms): 13 s on 32 vCPUs (AMD EPYC)."]}